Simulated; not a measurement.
{"series": "A dangling bond takes a halogen from a molecule (the etchant: Br₂; the atom's end groups: none; the atom's bonds to the solid: 3)", "what_changes": "the surface and its site", "about": "These values are gathered from the members' own records, and the series may have further members that aren't given here. A pair of members is compared in the methods that have both. The methods disagree on it if two put it in opposite orders, each by more than any stated margin, and it's otherwise too close to tell if one is within that margin. Signs are counted likewise. A percentage is null where the mean size is within the margin. Agreement between methods doesn't show that they're right.", "quantities": [{"quantity": "the reaction energy, in eV", "methods_and_checks": ["Plane-wave PAW DFT on slabs in the DFT code, with no zero-point terms. A learned potential proposed the structures, r²SCAN+rVV10 converged them, and any other method is a single point on those. For five abstractions of H from silanes and germane by H or Br atoms in the gas, whose measured activation energies are 0.03 to 0.22 eV, r²SCAN+rVV10 and HSE06-D3(BJ) gave no barrier, and CCSD(T) on r²SCAN+rVV10's paths was 67% too low, so all missed our mark. RPBE has no dispersion term, so can put a state that dispersion binds, as it does a large adsorbed molecule, far too high. The methods' agreement is therefore also counted without it. A value “on a cluster” is a hybrid's on the slab, corrected to the named method on a cluster that is cut from it, and so isn't independent of that hybrid's."], "members": [{"member": "Si(100)-(2×1), with one Cl on each dimer atom; site 1; (*Si)₂(*SiCl)Si", "note": "Its own record lists a doubt.", "r²SCAN+rVV10": -1.38, "CCSD(T) on a cluster": -1.57, "HSE06-D3(BJ)": -1.44, "rev-vdW-DF2": -1.19, "RPBE": -0.93, "ωB97M-V on a cluster": -1.64}, {"member": "Si(111), with one F on each top Si atom; site 1; (*Si)₃Si", "note": "Its own record lists a doubt.", "r²SCAN+rVV10": -1.4, "CCSD(T) on a cluster": -1.57, "HSE06-D3(BJ)": -1.43, "rev-vdW-DF2": -1.22, "RPBE": -1.01, "ωB97M-V on a cluster": -1.63}], "agreement": {"margin": 0.03, "all methods but CCSD(T) on a cluster and RPBE and ωB97M-V on a cluster": {"on_each_member's_sign": {"agree": 2, "disagree": 0}, "on_each_pair's_order": {"agree": 0, "disagree": 0, "too_close_to_tell": 1}}, "all methods": {"on_each_member's_sign": {"agree": 2, "disagree": 0}, "on_each_pair's_order": {"agree": 0, "disagree": 0, "too_close_to_tell": 1}}, "HSE06-D3(BJ) against r²SCAN+rVV10": {"on_each_member's_sign": {"agree": 2, "disagree": 0}, "on_each_pair's_order": {"agree": 0, "disagree": 0, "too_close_to_tell": 1}, "mean_difference": -0.045, "mean_absolute_difference_as_percent_of_the_mean_size": 3.2, "mean_absolute_difference_in_changes_between_members_as_percent_of_their_mean_size": null}, "rev-vdW-DF2 against r²SCAN+rVV10": {"on_each_member's_sign": {"agree": 2, "disagree": 0}, "on_each_pair's_order": {"agree": 0, "disagree": 0, "too_close_to_tell": 1}, "mean_difference": 0.185, "mean_absolute_difference_as_percent_of_the_mean_size": 13.3, "mean_absolute_difference_in_changes_between_members_as_percent_of_their_mean_size": null}, "CCSD(T) on a cluster against r²SCAN+rVV10": {"on_each_member's_sign": {"agree": 2, "disagree": 0}, "on_each_pair's_order": {"agree": 0, "disagree": 0, "too_close_to_tell": 1}, "mean_difference": -0.18, "mean_absolute_difference_as_percent_of_the_mean_size": 12.9, "mean_absolute_difference_in_changes_between_members_as_percent_of_their_mean_size": null}, "RPBE against r²SCAN+rVV10": {"on_each_member's_sign": {"agree": 2, "disagree": 0}, "on_each_pair's_order": {"agree": 0, "disagree": 0, "too_close_to_tell": 1}, "mean_difference": 0.42, "mean_absolute_difference_as_percent_of_the_mean_size": 30.2, "mean_absolute_difference_in_changes_between_members_as_percent_of_their_mean_size": null}, "ωB97M-V on a cluster against r²SCAN+rVV10": {"on_each_member's_sign": {"agree": 2, "disagree": 0}, "on_each_pair's_order": {"agree": 0, "disagree": 0, "too_close_to_tell": 1}, "mean_difference": -0.245, "mean_absolute_difference_as_percent_of_the_mean_size": 17.6, "mean_absolute_difference_in_changes_between_members_as_percent_of_their_mean_size": null}}}]}